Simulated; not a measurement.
{"material": "amorphous SiO₂/largely crystalline HfO₂ with an oxide layer of 50% Nb and 50% Tm, at 10.9×10¹⁴ cations/cm²", "family": "thinner and thicker dipole layers between amorphous silica and largely crystalline hafnia", "design": {"dopant": "Nb", "codopant": "Tm", "share": 50, "cations": 12}, "added_cations_1e14_per_cm2": {"Nb": 5.44, "Tm": 5.44}, "method": "Learned potentials made this structure. NEP89 quenched the two films, and PET-MAD relaxed them, and then, with every mass set to 25 u, melted the middle of the stack at 5000 K, held it at 3200 K for 4.5 ps, cooled it to 1400 K in 9 ps and then to 100 K, and relaxed it. r²SCAN in our DFT code at 500 eV (PAW, Γ point, dipole correction) then relaxed it for up to 12 steps, towards 0.12 eV/Å. Atoms tagged 0 stayed where the potentials put them, and those tagged 2 moved as one body. The undoped stacks' and crystalline oxides' values were calculated beforehand in our DFT code, with the same PAW files. A threshold shift is the vacuum step of a blank, which is the same stack with a layer of HfO₂, less this stack's. The learned potential is poor for open 4f shells, so it melted Lu in place of Tm, and only the DFT relaxation tells the two apart. There Tm is trivalent, with its 4f electrons held in the core, so their levels are left out of the gap. The blank's layer has as many cations as this one. What HSE06 adds to the blank is taken from a blank with eight. No cell was tested for whether bonds still join the silica to the hafnia.", "check_against_measurements": "At this dose the method failed its check. With La, Al and Y, mean shifts from the blank were 0.37 V off, where predicting no shift gives 0.29, though the three came out in the measured order. From the stack with no layer, which wasn't the check's zero, they were 0.20 V off. The measured values were interpolated or scaled from other doses, and the other elements and quantities are unchecked at this one. No measured shift was compared for Nb. No measured shift was compared for Tm.", "limits": "There is no silicon channel, gate metal or fixed charge, and the layer was put at the interface by hand. The potentials have no explicit long-range electrostatics. PET-MAD's energies favour large dipoles more than r²SCAN's do, so it probably exaggerates differences between layers. The slab's free faces can set its gap. The melt's height is fixed by an assumed volume for each oxide, which the added thickness mostly repeats.", "note": "This is one small glass. Its step scatters from glass to glass by 0.6 to 1.2 V, depending on the layer, so only the mean of many is a prediction. A state's shares are as our DFT code divides it among the atoms, and another division would give other shares.", "caution": "Some of these results are doubtful; see the notes after them.", "zero_of_the_shifts": "The blank only adds HfO₂ to HfO₂, which should shift nothing, yet its vacuum step lies 0.41 ± 0.05 V from that of the stack with no layer, for an unknown cause. So the zero of these shifts is unsure by about that much, and those from the blank were mostly more negative than the measured ones. This layer's mean shift is negative from the blank and positive from the stack with no layer, so the calculation doesn't show which way it moves a threshold.", "threshold_shift_of_all_cells_V": {"mean": -0.107, "standard_error": 0.078, "cells": 128, "mean_from_the_stack_with_no_layer": 0.303}, "r2SCAN": {"vacuum_step_hafnia_less_silica_eV": 0.064, "slab_gap_eV": 2.969, "highest_filled_state_shares": {"Si": 0.0, "O": 0.95, "Hf": 0.05, "Tm": 0.0, "Nb": 0.0}, "lowest_empty_state_shares": {"Si": 0.0, "O": 0.36, "Hf": 0.04, "Tm": 0.02, "Nb": 0.57}, "threshold_shift_V": -2.057, "largest_force_left_eV_per_angstrom": 0.475, "dopants": {"Nb": {"effective_coordination_number": 4.47, "oxygen_bond_angstrom": 1.913, "share_of_its_oxygens_on_Si": 0.15, "share_of_its_oxygens_on_Hf": 0.56}, "Tm": {"effective_coordination_number": 5.11, "oxygen_bond_angstrom": 2.187, "share_of_its_oxygens_on_Si": 0.34, "share_of_its_oxygens_on_Hf": 0.45}}, "Si_O_Si_bridges": 42, "oxygens_on_one_Si": 12, "O_O_bonds": 0}, "structure_from_the_learned_potentials": {"cell_angstrom": [10.5, 10.5, 31.0], "elements": "Si Si Si O O Si O Si O O O O O Si O Si O Si O O O Si O O Si O O O O O Si Si Si O Si Si O Si O O O O Si O Si O O O O O Si Si O O O Si Si O O O Si O O Si O O O O O O O O O O Hf O Hf Hf Hf O O Hf O O O O O O Hf Hf O Hf Hf O O Hf Hf O O Hf Hf Hf O O O Hf O Hf O Hf Hf O O O O O Hf O O Hf O O O O O O O O O O Hf O O O O O Hf O O Hf O O O Hf Tm Nb O Nb O O O O Nb Tm O O Nb O O O O O O Tm Nb O O O Nb O O O O O O Tm O Tm Tm O", "tags": "011111111000010101011101111100100011001111100111110000000001000010010111211122221121122112212122121221212111221211121122111121211211222121222221111111111111111111111111111111111111", "positions_angstrom": [[6.223, 4.49, 6.531], [5.652, 4.506, 9.454], [8.105, 2.869, 10.5], [1.356, 4.98, 15.561], [7.299, 3.43, 14.621], [2.574, 5.346, 9.866], [1.236, 4.718, 9.202], [9.186, 6.222, 13.679], [0.046, 5.686, 12.943], [4.187, 0.811, 5.881], [7.568, 8.087, 5.982], [6.368, 3.982, 8.059], [7.666, 4.291, 5.783], [1.331, 6.425, 12.265], [9.73, 7.758, 7.464], [1.035, 9.324, 17.069], [4.166, 2.169, 8.075], [7.496, 9.266, 11.842], [9.373, 4.705, 7.718], [8.179, 2.663, 12.074], [6.142, 1.191, 13.474], [5.425, 10.294, 13.574], [4.89, 8.663, 6.336], [2.321, 5.362, 11.472], [9.604, 9.39, 13.783], [6.022, 5.964, 10.066], [7.503, 7.893, 10.96], [6.948, 10.356, 10.771], [3.679, 10.112, 8.174], [10.27, 10.38, 7.191], [7.481, 0.187, 9.279], [9.988, 9.17, 8.205], [6.169, 7.696, 6.791], [6.127, 0.39, 8.356], [6.238, 7.554, 9.984], [4.035, 9.657, 11.024], [9.416, 6.224, 5.434], [9.2, 7.764, 5.929], [9.428, 3.691, 10.015], [1.434, 9.279, 18.595], [9.284, 7.832, 13.695], [8.872, 9.97, 12.403], [1.692, 8.118, 9.948], [8.571, 9.499, 8.882], [10.389, 3.931, 8.73], [4.989, 8.444, 10.537], [8.16, 1.641, 9.435], [6.516, 3.558, 10.515], [0.725, 7.398, 11.04], [9.172, 5.865, 15.298], [9.216, 4.729, 6.088], [3.746, 9.859, 6.554], [6.428, 7.874, 8.415], [5.076, 3.48, 5.926], [2.205, 9.547, 6.014], [0.645, 10.102, 5.858], [0.906, 2.618, 6.188], [0.977, 9.071, 8.825], [0.717, 1.18, 5.386], [4.001, 4.553, 9.519], [3.995, 2.358, 6.455], [5.842, 6.102, 6.493], [2.51, 2.918, 6.062], [4.596, 0.791, 8.837], [4.347, 0.644, 10.405], [0.59, 2.769, 7.808], [10.373, 3.712, 5.512], [2.533, 9.208, 10.785], [10.183, 8.895, 5.163], [3.763, 4.527, 16.903], [4.068, 9.958, 12.619], [2.636, 6.914, 9.336], [9.798, 4.669, 24.015], [7.07, 8.533, 19.941], [4.374, 9.457, 16.862], [7.693, 2.373, 17.122], [1.049, 0.534, 24.308], [6.298, 8.443, 25.405], [2.794, 3.196, 25.407], [6.298, 9.917, 24.016], [7.798, 0.801, 22.071], [9.506, 2.213, 18.419], [6.298, 1.944, 23.822], [1.254, 0.739, 22.113], [4.835, 0.985, 17.499], [4.546, 1.9, 25.78], [1.048, 1.905, 25.78], [8.649, 7.875, 17.474], [6.181, 2.057, 21.748], [9.798, 3.198, 25.408], [2.799, 9.919, 24.022], [9.639, 7.325, 21.785], [6.295, 3.195, 25.407], [8.028, 8.576, 22.149], [1.048, 7.153, 25.781], [9.801, 8.447, 25.409], [4.284, 10.003, 20.442], [2.798, 1.947, 23.822], [1.292, 3.737, 21.859], [4.548, 0.533, 24.307], [4.546, 5.781, 24.301], [8.269, 10.042, 20.588], [6.301, 7.193, 23.818], [4.629, 5.972, 22.197], [8.044, 1.9, 25.778], [1.072, 10.296, 20.292], [0.983, 5.722, 18.287], [2.567, 2.278, 21.689], [8.049, 7.15, 25.774], [1.047, 5.786, 24.304], [6.406, 7.367, 21.641], [1.044, 4.347, 25.834], [2.748, 3.623, 19.731], [6.63, 3.995, 21.163], [5.828, 6.252, 19.968], [4.546, 4.341, 25.828], [1.144, 4.974, 20.319], [1.086, 6.471, 22.028], [9.804, 1.949, 23.824], [2.799, 8.445, 25.407], [2.961, 6.043, 20.244], [4.555, 0.736, 22.156], [9.737, 5.985, 20.299], [7.916, 0.182, 18.356], [8.046, 4.342, 25.83], [8.014, 5.95, 22.019], [9.8, 9.919, 24.02], [2.5, 9.019, 20.989], [7.77, 5.226, 18.569], [6.297, 4.666, 24.015], [3.034, 7.3, 21.777], [4.393, 3.218, 21.785], [4.549, 7.148, 25.774], [2.797, 7.196, 23.82], [9.809, 7.199, 23.821], [7.805, 2.606, 19.634], [8.047, 5.781, 24.303], [6.424, 9.05, 16.755], [2.795, 4.669, 24.019], [8.048, 0.531, 24.307], [4.55, 9.59, 25.832], [8.047, 9.591, 25.833], [1.05, 9.595, 25.837], [4.564, 4.69, 20.424], [2.549, 9.063, 14.2], [8.306, 9.534, 16.858], [10.178, 2.247, 14.711], [0.277, 5.986, 16.664], [9.971, 3.665, 19.752], [9.895, 0.821, 19.798], [0.615, 9.805, 13.91], [8.561, 10.059, 14.918], [8.25, 4.597, 20.201], [6.476, 4.242, 12.927], [4.623, 9.979, 14.917], [0.735, 7.84, 16.368], [6.35, 1.814, 18.385], [5.281, 3.274, 18.822], [2.369, 9.857, 16.283], [4.573, 8.89, 18.759], [2.533, 2.411, 15.692], [10.051, 8.979, 20.741], [9.822, 4.052, 16.98], [3.214, 2.596, 17.857], [0.854, 3.036, 15.844], [4.852, 5.11, 14.07], [3.848, 7.584, 15.964], [6.154, 5.961, 16.509], [4.448, 5.762, 15.748], [4.782, 8.529, 21.739], [2.193, 7.248, 13.318], [0.953, 2.245, 17.677], [6.456, 9.114, 13.07], [10.181, 10.222, 16.936], [5.999, 0.766, 20.059], [7.793, 4.486, 16.333], [7.856, 5.711, 12.985], [6.573, 7.302, 18.273], [8.205, 1.677, 13.927], [2.846, 0.962, 19.941]]}, "structure_after_r2SCAN": {"cell_angstrom": [10.5, 10.5, 31.0], "elements": "Si Si Si O O Si O Si O O O O O Si O Si O Si O O O Si O O Si O O O O O Si Si Si O Si Si O Si O O O O Si O Si O O O O O Si Si O O O Si Si O O O Si O O Si O O O O O O O O O O Hf O Hf Hf Hf O O Hf O O O O O O Hf Hf O Hf Hf O O Hf Hf O O Hf Hf Hf O O O Hf O Hf O Hf Hf O O O O O Hf O O Hf O O O O O O O O O O Hf O O O O O Hf O O Hf O O O Hf Tm Nb O Nb O O O O Nb Tm O O Nb O O O O O O Tm Nb O O O Nb O O O O O O Tm O Tm Tm O", "tags": "011111111000010101011101111100100011001111100111110000000001000010010111211122221121122112212122121221212111221211121122111121211211222121222221111111111111111111111111111111111111", "positions_angstrom": [[6.223, 4.49, 6.531], [5.657, 4.452, 9.471], [8.135, 2.795, 10.504], [1.901, 4.05, 15.604], [7.661, 2.991, 14.716], [2.601, 5.348, 9.843], [1.233, 4.731, 9.208], [9.514, 5.881, 14.0], [0.355, 5.686, 13.089], [4.187, 0.811, 5.881], [7.568, 8.087, 5.982], [6.368, 3.982, 8.059], [7.666, 4.291, 5.783], [1.536, 6.466, 12.304], [9.73, 7.758, 7.464], [1.417, 8.392, 17.126], [4.166, 2.169, 8.075], [7.576, 9.028, 11.808], [9.373, 4.705, 7.718], [8.236, 2.442, 12.055], [6.419, 0.785, 13.667], [5.626, 9.931, 13.666], [4.89, 8.663, 6.336], [2.44, 5.373, 11.453], [9.652, 9.03, 13.942], [5.974, 5.919, 10.04], [7.585, 7.727, 10.842], [7.063, 10.24, 10.827], [3.679, 10.112, 8.174], [10.27, 10.38, 7.191], [7.471, 0.148, 9.305], [9.988, 9.17, 8.205], [6.169, 7.696, 6.791], [6.127, 0.39, 8.356], [6.244, 7.486, 9.957], [4.135, 9.655, 11.048], [9.416, 6.224, 5.434], [9.2, 7.764, 5.929], [9.44, 3.642, 10.012], [1.948, 8.593, 18.607], [9.401, 7.482, 14.32], [8.976, 9.486, 12.476], [1.742, 8.141, 9.96], [8.571, 9.499, 8.882], [10.389, 3.931, 8.73], [5.05, 8.426, 10.537], [8.154, 1.599, 9.413], [6.574, 3.524, 10.52], [0.833, 7.41, 11.096], [9.674, 5.157, 15.471], [9.216, 4.729, 6.088], [3.746, 9.859, 6.554], [6.428, 7.874, 8.415], [5.076, 3.48, 5.926], [2.205, 9.547, 6.014], [0.645, 10.102, 5.858], [0.906, 2.618, 6.188], [0.977, 9.071, 8.825], [0.717, 1.18, 5.386], [4.0, 4.508, 9.477], [3.995, 2.358, 6.455], [5.842, 6.102, 6.493], [2.51, 2.918, 6.062], [4.596, 0.791, 8.837], [4.415, 0.643, 10.41], [0.59, 2.769, 7.808], [10.373, 3.712, 5.512], [2.618, 9.242, 10.774], [10.183, 8.895, 5.163], [4.131, 3.481, 17.048], [4.26, 9.954, 12.635], [2.655, 6.924, 9.311], [10.378, 3.845, 24.15], [7.433, 7.812, 20.114], [4.702, 8.691, 16.908], [8.166, 1.659, 17.272], [1.629, -0.29, 24.443], [6.878, 7.618, 25.54], [3.374, 2.372, 25.542], [6.878, 9.092, 24.151], [8.356, -0.05, 22.182], [9.99, 1.411, 18.556], [6.877, 1.12, 23.958], [1.821, -0.111, 22.221], [5.278, 0.203, 17.614], [5.126, 1.075, 25.915], [1.627, 1.08, 25.915], [8.806, 7.151, 17.599], [6.748, 1.229, 21.879], [10.377, 2.374, 25.543], [3.379, 9.095, 24.157], [10.222, 6.471, 21.915], [6.874, 2.37, 25.542], [8.604, 7.725, 22.237], [1.627, 6.328, 25.916], [10.38, 7.623, 25.544], [4.845, 9.176, 20.595], [3.378, 1.122, 23.957], [1.846, 2.882, 22.036], [5.127, -0.292, 24.442], [5.125, 4.957, 24.436], [8.804, 9.182, 20.718], [6.88, 6.368, 23.953], [5.203, 5.15, 22.33], [8.623, 1.075, 25.914], [1.603, 9.454, 20.409], [1.656, 4.677, 18.406], [3.137, 1.441, 21.827], [8.628, 6.325, 25.909], [1.626, 4.962, 24.44], [6.948, 6.536, 21.77], [1.623, 3.522, 25.969], [3.283, 2.741, 19.926], [7.181, 3.177, 21.322], [6.353, 5.446, 20.079], [5.126, 3.516, 25.964], [1.712, 4.108, 20.494], [1.655, 5.621, 22.181], [10.383, 1.124, 23.959], [3.378, 7.621, 25.542], [3.522, 5.186, 20.392], [5.121, -0.095, 22.288], [10.338, 5.13, 20.426], [8.325, -0.625, 18.412], [8.626, 3.518, 25.965], [8.585, 5.127, 22.146], [10.38, 9.095, 24.156], [3.041, 8.145, 21.026], [8.356, 4.298, 18.775], [6.876, 3.842, 24.15], [3.583, 6.468, 21.909], [4.964, 2.381, 21.94], [5.129, 6.323, 25.909], [3.376, 6.372, 23.956], [10.388, 6.374, 23.956], [8.318, 1.721, 19.808], [8.626, 4.957, 24.438], [6.711, 8.359, 16.67], [3.374, 3.844, 24.154], [8.627, -0.293, 24.442], [5.129, 8.765, 25.967], [8.626, 8.767, 25.968], [1.63, 8.77, 25.972], [5.135, 3.859, 20.584], [2.648, 9.227, 14.092], [8.593, 8.794, 16.889], [10.524, 1.661, 14.703], [0.857, 4.986, 16.832], [10.543, 2.768, 19.919], [10.398, -0.073, 19.831], [0.639, 9.548, 13.866], [8.682, 9.801, 15.025], [8.831, 3.731, 20.382], [6.778, 3.949, 13.121], [4.838, 9.399, 14.956], [1.159, 6.84, 16.664], [6.813, 1.02, 18.504], [5.776, 2.469, 18.993], [2.683, 8.883, 16.21], [5.074, 8.199, 18.829], [2.886, 1.24, 15.582], [10.615, 8.116, 20.84], [10.35, 3.229, 17.098], [3.612, 1.648, 18.095], [1.346, 2.138, 15.853], [5.112, 4.562, 14.316], [4.402, 6.653, 16.643], [6.561, 5.024, 16.849], [4.843, 4.89, 16.116], [5.305, 7.69, 21.887], [2.478, 7.352, 13.238], [1.407, 1.345, 17.708], [6.525, 8.742, 12.995], [10.544, 9.208, 16.828], [6.492, -0.015, 20.169], [8.298, 3.775, 16.538], [8.19, 5.412, 13.24], [6.746, 6.706, 18.387], [8.492, 1.287, 13.909], [3.392, 0.134, 20.052]]}, "notes_on_the_results": {"known_limit": "Where our DFT code holds a lanthanide's 4f shell in the core, it uses pslibrary's PAW files with an added f projector. That projector was set by agreement with VASP, so a repeat in VASP isn't wholly independent. "}, "run_times": ["melt and quench of 2 cells with the learned potential PET-MAD, 64 runs (180 atoms): 2,581 to 5,042 s each on 4 vCPUs (AMD EPYC, Intel Xeon).", "r²SCAN relaxation in our DFT code, 128 runs (180 atoms): 157 to 736 s each on 16 vCPUs (AMD EPYC, Intel Xeon).", "HSE06 single point in our DFT code, 4 runs (180 atoms): 952 to 1,019 s each on 16 vCPUs (AMD EPYC)."]}